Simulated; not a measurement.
{"formula": "Sn5(BF4)F9", "space_group": "P2_1/c", "property": "Bader charges", "method": {"name": "r²SCAN+rVV10, with Bader's analysis of the density", "program": "our DFT code", "known_error": "In our tests on over 100 crystals, our DFT code's and VASP's mean charges of an element differed by 0.01 e in the median, and by about 0.3 e at most, in perchlorates, where our DFT code's match a calculation with all the electrons."}, "notes": ["Sites are numbered by element in the order of the structure's list, and are given only where an element's atoms differ by 0.05 e or more.", "A Bader charge is not an oxidation state: in a salt it's usually smaller, and in an alloy it also counts how the atoms share the space.", "Our own script averages the atoms' charges, and gives any maximum of the density on a bond between two like atoms of a non-metal or metalloid to those atoms.", "The values leave out spin–orbit coupling.", "The remaining notes are on the crystal's structure and ground state.", "The gap of a halide in r²SCAN+rVV10 is typically 25 to 35% too narrow, by our tests."], "caution": "The crystal's structure or ground state is in some doubt; see the notes after the results.", "structure": {"cell": {"a": 13.453, "b": 7.546, "c": 13.801, "beta": 119.36}, "sites": [["Sn", "4e", 0.0517, 0.109, 0.3423], ["Sn", "4e", 0.1251, 0.5961, 0.5054], ["Sn", "4e", 0.2348, 0.084, 0.6811], ["Sn", "4e", 0.2982, 0.6096, 0.8183], ["Sn", "4e", 0.3791, 0.16, 0.9984], ["B", "4e", 0.4237, 0.6989, 0.1328], ["F", "4e", 0.0132, 0.1396, 0.9541], ["F", "4e", 0.078, 0.0908, 0.6834], ["F", "4e", 0.1179, 0.0162, 0.5026], ["F", "4e", 0.1452, 0.6229, 0.8242], ["F", "4e", 0.1934, 0.0307, 0.1639], ["F", "4e", 0.2017, 0.6952, 0.176], ["F", "4e", 0.2266, 0.1545, 0.0014], ["F", "4e", 0.2713, 0.1677, 0.3666], ["F", "4e", 0.3038, 0.5249, 0.3711], ["F", "4e", 0.3645, 0.6373, 0.6088], ["F", "4e", 0.3555, 0.5749, 0.0509], ["F", "4e", 0.445, 0.6388, 0.2362], ["F", "4e", 0.4741, 0.2244, 0.3688]], "relaxed_in": "r²SCAN+rVV10", "starting_structure": "a calculated one from the Materials Project"}, "values": {"mean_charges_e": {"Sn": 1.63, "B": 2.52, "F": -0.82}, "charges_of_unlike_sites_e": {"Sn1": 1.63, "Sn2": 1.63, "Sn3": 1.65, "Sn4": 1.62, "Sn5": 1.59, "F1": -0.8, "F2": -0.79, "F3": -0.78, "F4": -0.79, "F5": -0.78, "F6": -0.8, "F7": -0.8, "F8": -0.8, "F9": -0.8, "F10": -0.87, "F11": -0.88, "F12": -0.88, "F13": -0.88}, "mean_basin_volumes_Å3": {"Sn": 22.9, "B": 1.0, "F": 14.6}}, "ground_state": {"method": "r²SCAN+rVV10", "program": "our DFT code", "energy_above_hull_meV_per_atom": 0, "magnetic_order": "none"}, "notes_on_the_results": {"notes": ["The remaining notes are on the crystal's structure and ground state.", "The crystal's relaxation moved far from the starting structure."]}, "run_times": {"this_property": ["Our DFT code, r²SCAN+rVV10 single point with Bader charges (76 atoms, 45 k-points): 94 s on 16 vCPUs (AMD EPYC)."]}}